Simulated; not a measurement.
{"formula": "CoZnSn", "space_group": "Cmcm", "property": "Bader charges", "method": {"name": "r²SCAN, with Bader's analysis of the density", "program": "our DFT code", "known_error": "In our tests on over 100 crystals, our DFT code's and VASP's mean charges of an element differed by 0.01 e in the median, and by about 0.3 e at most, in perchlorates, where our DFT code's match a calculation with all the electrons."}, "notes": ["A Bader charge is not an oxidation state: in a salt it's usually smaller, and in an alloy it also counts how the atoms share the space.", "Our own script averages the atoms' charges, and gives any maximum of the density on a bond between two like atoms of a non-metal or metalloid to those atoms.", "Electrons between the atoms, as in an electride, count as an atom's unless the density has a maximum there.", "The values leave out spin–orbit coupling.", "The remaining notes are on the crystal's structure and ground state.", "r²SCAN puts the magnetic metals Cr, Fe and Co too low in energy beside many of their compounds, so one that has been made can seem unstable, most of all where that element is among its competing phases. r²SCAN puts grey tin, the reference for Sn, about 0.1 eV per atom too far below white tin, the metal (against the real difference in Mehl et al., arXiv:2010.07168). So a metal's formation energy can be about 0.1 eV too high for each Sn atom, as our fit to measured intermetallics also finds, with a wide scatter. That changes its energy above the hull only where elemental Sn is a competing phase.", "r²SCAN can give a metal moments that are too large, or that the real one lacks, and can choose the wrong order."], "values": {"mean_charges_e": {"Co": -0.36, "Zn": 0.12, "Sn": 0.23}, "mean_basin_volumes_Å3": {"Co": 13.5, "Zn": 12.7, "Sn": 19.8}}, "structure": {"cell": {"a": 3.896, "b": 9.106, "c": 5.175}, "sites": [["Co", "4c", 0, 0.4132, 0.25], ["Zn", "4a", 0, 0, 0], ["Sn", "4c", 0, 0.7049, 0.25]], "relaxed_in": "r²SCAN", "starting_structure": "a calculated one from the Alexandria database"}, "ground_state": {"method": "r²SCAN", "program": "our DFT code", "energy_above_hull_meV_per_atom": 88, "magnetic_order": "antiferromagnetic"}, "run_times": {"this_property": ["Our DFT code, r²SCAN single point with Bader charges (12 atoms, 490 k-points, spin-polarised): 45 s on 16 vCPUs (AMD EPYC)."]}}